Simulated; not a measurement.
{"formula": "Rh2(SO4)3", "space_group": "R-3", "property": "infrared spectrum", "method": {"name": "r²SCAN, from the harmonic vibrations at Γ and the Born charges", "program": "dft", "known_error": "In our tests of r²SCAN on 200 measured infrared and Raman lines of 41 crystals, half of the frequencies were within 1.6% and nine in ten within 7%, soft ones worst, but no intensity was compared with a measurement."}, "notes": ["By symmetry, the optical modes are 17Ag + 17Eg, seen in Raman spectra alone; and 16Au + 16Eu, seen in infrared spectra alone.", "Only a few kinds of bond are examined in naming a mode's motion, so it may also stretch others.", "The lines are at their harmonic, transverse frequencies. Stability away from Γ wasn't calculated. Intensities are areas, averaged over directions and for a mole of the formula as it's written. A relative one has the largest as 100, and is null where symmetry forbids the line. Brackets give the direction of the field that is absorbed. Only the main shares of the kinetic energy are given.", "The remaining notes are on the crystal's structure and ground state.", "In our tests on compounds of Rh, Ir, Pd, Pt or Au with oxygen or a halogen, the gap in r²SCAN was typically 30 to 50% narrower than HSE06's, which may itself be too wide."], "structure": {"cell": {"a": 8.128, "c": 22.187}, "sites": [["Rh", "6c", 0, 0, 0.1432], ["Rh", "6c", 0, 0, 0.346], ["S", "18f", 0.0021, 0.2933, 0.7495], ["O", "18f", 0.0021, 0.7873, 0.1909], ["O", "18f", 0.0529, 0.2163, 0.0869], ["O", "18f", 0.0976, 0.2357, 0.3999], ["O", "18f", 0.0963, 0.5279, 0.3701]], "relaxed_in": "r²SCAN", "starting_structure": "a calculated one from the Materials Cloud three-dimensional crystals database, as copied in the data set Massive Atomic Diversity"}, "values": {"infrared_active_lines": 32, "strongest_line_cm-1": 1038, "its_intensity_km_per_mol": 6774, "total_intensity_km_per_mol": 17686, "highest_polar_longitudinal_frequency_cm-1": 1248, "lines": [{"frequency_cm-1": 80, "symmetry": "Eg", "relative_intensity": null, "raman_active": true, "kinetic_energy": "O 82%", "motion": "turns SO₄ groups"}, {"frequency_cm-1": 116, "symmetry": "Ag", "relative_intensity": null, "raman_active": true, "kinetic_energy": "O 67%, Rh 29%", "motion": "turns SO₄ groups"}, {"frequency_cm-1": 117, "symmetry": "Eu (⊥ c)", "relative_intensity": 0, "raman_active": false, "kinetic_energy": "O 70%, Rh 22%"}, {"frequency_cm-1": 129, "symmetry": "Au (∥ c)", "relative_intensity": 0, "raman_active": false, "kinetic_energy": "O 79%"}, {"frequency_cm-1": 131, "symmetry": "Eg", "relative_intensity": null, "raman_active": true, "kinetic_energy": "O 66%, S 20%", "motion": "shifts SO₄ groups"}, {"frequency_cm-1": 138, "symmetry": "Eu (⊥ c)", "relative_intensity": 0, "raman_active": false, "kinetic_energy": "O 76%"}, {"frequency_cm-1": 152, "symmetry": "Au (∥ c)", "relative_intensity": 0, "raman_active": false, "kinetic_energy": "O 72%, S 24%", "motion": "shifts SO₄ groups"}, {"frequency_cm-1": 152, "symmetry": "Ag", "relative_intensity": null, "raman_active": true, "kinetic_energy": "Rh 44%, O 40%, S 16%"}, {"frequency_cm-1": 166, "symmetry": "Eg", "relative_intensity": null, "raman_active": true, "kinetic_energy": "Rh 47%, O 47%"}, {"frequency_cm-1": 180, "symmetry": "Eg", "relative_intensity": null, "raman_active": true, "kinetic_energy": "O 48%, Rh 34%, S 18%"}, {"frequency_cm-1": 180, "symmetry": "Eu (⊥ c)", "relative_intensity": 0, "raman_active": false, "kinetic_energy": "O 81%"}, {"frequency_cm-1": 182, "symmetry": "Ag", "relative_intensity": null, "raman_active": true, "kinetic_energy": "O 73%, S 24%", "motion": "shifts SO₄ groups"}, {"frequency_cm-1": 184, "symmetry": "Au (∥ c)", "relative_intensity": 0, "raman_active": false, "kinetic_energy": "O 72%, Rh 25%", "motion": "turns SO₄ groups"}, {"frequency_cm-1": 207, "symmetry": "Ag", "relative_intensity": null, "raman_active": true, "kinetic_energy": "Rh 58%, O 38%"}, {"frequency_cm-1": 228, "symmetry": "Eu (⊥ c)", "relative_intensity": 0, "raman_active": false, "kinetic_energy": "O 71%, Rh 21%"}, {"frequency_cm-1": 234, "symmetry": "Eg", "relative_intensity": null, "raman_active": true, "kinetic_energy": "O 76%"}, {"frequency_cm-1": 235, "symmetry": "Ag", "relative_intensity": null, "raman_active": true, "kinetic_energy": "O 75%, S 17%", "motion": "shifts SO₄ groups"}, {"frequency_cm-1": 244, "symmetry": "Au (∥ c)", "relative_intensity": 0, "raman_active": false, "kinetic_energy": "O 66%, Rh 30%", "motion": "turns SO₄ groups"}, {"frequency_cm-1": 266, "symmetry": "Ag", "relative_intensity": null, "raman_active": true, "kinetic_energy": "O 92%", "motion": "turns SO₄ groups"}, {"frequency_cm-1": 267, "symmetry": "Eu (⊥ c)", "relative_intensity": 0, "raman_active": false, "kinetic_energy": "O 66%, Rh 25%"}, {"frequency_cm-1": 279, "symmetry": "Au (∥ c)", "relative_intensity": 0, "raman_active": false, "kinetic_energy": "O 75%"}, {"frequency_cm-1": 291, "symmetry": "Eg", "relative_intensity": null, "raman_active": true, "kinetic_energy": "O 65%, S 20%, Rh 15%"}, {"frequency_cm-1": 301, "symmetry": "Au (∥ c)", "relative_intensity": 0, "raman_active": false, "kinetic_energy": "O 64%, S 19%, Rh 17%", "motion": "shifts SO₄ groups"}, {"frequency_cm-1": 310, "symmetry": "Ag", "relative_intensity": null, "raman_active": true, "kinetic_energy": "O 58%, Rh 28%"}, {"frequency_cm-1": 314, "symmetry": "Eg", "relative_intensity": null, "raman_active": true, "kinetic_energy": "O 73%, Rh 17%"}, {"frequency_cm-1": 330, "symmetry": "Eu (⊥ c)", "relative_intensity": 0, "raman_active": false, "kinetic_energy": "O 65%, Rh 18%, S 16%"}, {"frequency_cm-1": 343, "symmetry": "Eg", "relative_intensity": null, "raman_active": true, "kinetic_energy": "O 65%, Rh 28%"}, {"frequency_cm-1": 345, "symmetry": "Au (∥ c)", "relative_intensity": 5, "raman_active": false, "kinetic_energy": "O 61%, Rh 31%"}, {"frequency_cm-1": 353, "symmetry": "Ag", "relative_intensity": null, "raman_active": true, "kinetic_energy": "O 72%, Rh 15%"}, {"frequency_cm-1": 367, "symmetry": "Eu (⊥ c)", "relative_intensity": 9, "raman_active": false, "kinetic_energy": "O 50%, Rh 38%"}, {"frequency_cm-1": 442, "symmetry": "Eu (⊥ c)", "relative_intensity": 0, "raman_active": false, "kinetic_energy": "O 92%", "motion": "bends SO₄ groups"}, {"frequency_cm-1": 452, "symmetry": "Ag", "relative_intensity": null, "raman_active": true, "kinetic_energy": "O 91%", "motion": "bends SO₄ groups"}, {"frequency_cm-1": 458, "symmetry": "Eg", "relative_intensity": null, "raman_active": true, "kinetic_energy": "O 91%", "motion": "bends SO₄ groups"}, {"frequency_cm-1": 461, "symmetry": "Au (∥ c)", "relative_intensity": 0, "raman_active": false, "kinetic_energy": "O 85%", "motion": "bends SO₄ groups"}, {"frequency_cm-1": 478, "symmetry": "Ag", "relative_intensity": null, "raman_active": true, "kinetic_energy": "O 97%", "motion": "bends SO₄ groups"}, {"frequency_cm-1": 483, "symmetry": "Eu (⊥ c)", "relative_intensity": 0, "raman_active": false, "kinetic_energy": "O 91%", "motion": "bends SO₄ groups"}, {"frequency_cm-1": 498, "symmetry": "Eg", "relative_intensity": null, "raman_active": true, "kinetic_energy": "O 89%", "motion": "bends SO₄ groups"}, {"frequency_cm-1": 504, "symmetry": "Au (∥ c)", "relative_intensity": 0, "raman_active": false, "kinetic_energy": "O 88%", "motion": "bends SO₄ groups"}, {"frequency_cm-1": 578, "symmetry": "Eu (⊥ c)", "relative_intensity": 2, "raman_active": false, "kinetic_energy": "O 69%, S 30%", "motion": "bends SO₄ groups"}, {"frequency_cm-1": 585, "symmetry": "Eg", "relative_intensity": null, "raman_active": true, "kinetic_energy": "O 67%, S 30%", "motion": "bends SO₄ groups"}, {"frequency_cm-1": 592, "symmetry": "Ag", "relative_intensity": null, "raman_active": true, "kinetic_energy": "O 73%, S 26%", "motion": "bends SO₄ groups"}, {"frequency_cm-1": 593, "symmetry": "Au (∥ c)", "relative_intensity": 1, "raman_active": false, "kinetic_energy": "O 67%, S 29%", "motion": "bends SO₄ groups"}, {"frequency_cm-1": 623, "symmetry": "Eu (⊥ c)", "relative_intensity": 2, "raman_active": false, "kinetic_energy": "O 77%, S 21%", "motion": "bends SO₄ groups"}, {"frequency_cm-1": 625, "symmetry": "Au (∥ c)", "relative_intensity": 0, "raman_active": false, "kinetic_energy": "O 77%, S 22%", "motion": "bends SO₄ groups"}, {"frequency_cm-1": 632, "symmetry": "Ag", "relative_intensity": null, "raman_active": true, "kinetic_energy": "O 74%, S 21%", "motion": "bends SO₄ groups"}, {"frequency_cm-1": 634, "symmetry": "Eg", "relative_intensity": null, "raman_active": true, "kinetic_energy": "O 76%, S 20%", "motion": "bends SO₄ groups"}, {"frequency_cm-1": 654, "symmetry": "Au (∥ c)", "relative_intensity": 2, "raman_active": false, "kinetic_energy": "O 74%, S 26%", "motion": "bends SO₄ groups"}, {"frequency_cm-1": 655, "symmetry": "Eg", "relative_intensity": null, "raman_active": true, "kinetic_energy": "O 72%, S 26%", "motion": "bends SO₄ groups"}, {"frequency_cm-1": 673, "symmetry": "Eu (⊥ c)", "relative_intensity": 2, "raman_active": false, "kinetic_energy": "O 71%, S 24%", "motion": "bends SO₄ groups"}, {"frequency_cm-1": 681, "symmetry": "Ag", "relative_intensity": null, "raman_active": true, "kinetic_energy": "O 72%, S 22%", "motion": "bends SO₄ groups"}, {"frequency_cm-1": 1000, "symmetry": "Au (∥ c)", "relative_intensity": 15, "raman_active": false, "kinetic_energy": "O 91%", "motion": "stretches S–O"}, {"frequency_cm-1": 1003, "symmetry": "Eg", "relative_intensity": null, "raman_active": true, "kinetic_energy": "O 92%", "motion": "stretches S–O"}, {"frequency_cm-1": 1006, "symmetry": "Eu (⊥ c)", "relative_intensity": 15, "raman_active": false, "kinetic_energy": "O 90%", "motion": "stretches S–O"}, {"frequency_cm-1": 1014, "symmetry": "Ag", "relative_intensity": null, "raman_active": true, "kinetic_energy": "O 89%", "motion": "stretches S–O"}, {"frequency_cm-1": 1038, "symmetry": "Eu (⊥ c)", "relative_intensity": 100, "raman_active": false, "kinetic_energy": "O 63%, S 37%", "motion": "stretches S–O antisymmetrically"}, {"frequency_cm-1": 1044, "symmetry": "Eg", "relative_intensity": null, "raman_active": true, "kinetic_energy": "O 64%, S 36%", "motion": "stretches S–O antisymmetrically"}, {"frequency_cm-1": 1044, "symmetry": "Au (∥ c)", "relative_intensity": 53, "raman_active": false, "kinetic_energy": "O 66%, S 34%", "motion": "stretches S–O antisymmetrically"}, {"frequency_cm-1": 1052, "symmetry": "Ag", "relative_intensity": null, "raman_active": true, "kinetic_energy": "O 63%, S 37%", "motion": "stretches S–O antisymmetrically"}, {"frequency_cm-1": 1083, "symmetry": "Ag", "relative_intensity": null, "raman_active": true, "kinetic_energy": "O 64%, S 36%", "motion": "stretches S–O antisymmetrically"}, {"frequency_cm-1": 1094, "symmetry": "Eu (⊥ c)", "relative_intensity": 19, "raman_active": false, "kinetic_energy": "O 64%, S 36%", "motion": "stretches S–O antisymmetrically"}, {"frequency_cm-1": 1109, "symmetry": "Eg", "relative_intensity": null, "raman_active": true, "kinetic_energy": "O 63%, S 36%", "motion": "stretches S–O antisymmetrically"}, {"frequency_cm-1": 1125, "symmetry": "Eu (⊥ c)", "relative_intensity": 15, "raman_active": false, "kinetic_energy": "O 65%, S 35%", "motion": "stretches S–O antisymmetrically"}, {"frequency_cm-1": 1149, "symmetry": "Eg", "relative_intensity": null, "raman_active": true, "kinetic_energy": "O 63%, S 37%", "motion": "stretches S–O antisymmetrically"}, {"frequency_cm-1": 1181, "symmetry": "Au (∥ c)", "relative_intensity": 0, "raman_active": false, "kinetic_energy": "O 61%, S 39%", "motion": "stretches S–O antisymmetrically"}, {"frequency_cm-1": 1198, "symmetry": "Ag", "relative_intensity": null, "raman_active": true, "kinetic_energy": "O 60%, S 40%", "motion": "stretches S–O antisymmetrically"}, {"frequency_cm-1": 1206, "symmetry": "Au (∥ c)", "relative_intensity": 12, "raman_active": false, "kinetic_energy": "O 63%, S 37%", "motion": "stretches S–O antisymmetrically"}]}, "ground_state": {"method": "r²SCAN", "program": "dft", "energy_above_hull_meV_per_atom": 0, "magnetic_order": "none"}, "notes_on_the_results": {"notes": ["The Born charges, as means over directions and each element's atoms, are 3.23 for Rh, 4.69 for S and −1.71 for O. A line's dipole needn't follow from the mean Born charges, since their principal values run from −3.69 to −0.63 for O."]}, "run_times": {"this_property": ["r²SCAN DFPT Γ-point phonons, permittivity and Born charges with their ground state (34 atoms, 50 k-points, further k-points of its own for the field's response): 2.0 min on 16 vCPUs (AMD EPYC)."]}}